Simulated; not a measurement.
{"formula": "NiSb2O6", "space_group": "P4_2/mnm", "property": "Mössbauer parameters", "of": {"nucleus": "121Sb"}, "method": {"name": "r²SCAN", "program": "dft", "known_error": "In our tests its isomer shifts missed 16 measured ones by 0.5 mm/s on average, and its quadrupole couplings missed 83 measured ones of various elements, three of them Sb's, by 10% in the median."}, "notes": ["The hyperfine field rests on the calculated magnetic order, leaves out its orbital and dipolar parts, and isn't given as a value. At Sb in Pd₂MnSb it was 15% too large (Phys. Rev. C 13, OSTI 7362589).", "The isomer shift is against InSb, from the density at the nucleus by a straight line that is fitted to measured shifts. In our tests that line put InSb itself at +0.47 mm/s, and not at zero. How well it ranks similar crystals hasn't been tested.", "Spin–orbit coupling is left out, which can move the gradients at and beside Sb. In our tests it moved some heavy elements' by next to nothing, and Bi's in Bi₂Se₃ by over half.", "The gradients are those of the magnetic state, whose order, uneven filling of the orbitals or slight distortion can give a site a gradient or an asymmetry that the structure's symmetry forbids.", "The remaining notes are on the crystal's structure and ground state.", "In our tests on oxides of divalent Mn or Ni, the gap in r²SCAN with a U was mostly too narrow, by up to 1.8 eV.", "r²SCAN+U can choose the wrong magnetic order, or give one to a crystal that really has none."], "structure": {"cell": {"a": 4.661, "c": 9.255}, "sites": [["Ni", "2a", 0, 0, 0], ["Sb", "4e", 0, 0, 0.3323], ["O", "4f", 0.3097, 0.3097, 0], ["O", "8j", 0.302, 0.302, 0.3284]], "relaxed_in": "r²SCAN+U (U = 2.4 eV on Ni)", "starting_structure": "a calculated one from the Materials Project"}, "values": {"sites": {"Sb": {"isomer_shift_mm_per_s": 8.14, "quadrupole_coupling_mm_per_s": 1.98, "Vzz_1e21_V_per_m2": -4.51, "asymmetry": 0.2, "Vzz_axis": "along c", "contact_hyperfine_field_T": null}}}, "ground_state": {"method": "r²SCAN+U", "program": "dft", "energy_above_hull_meV_per_atom": 0, "magnetic_order": "antiferromagnetic"}, "notes_on_the_results": {"notes": ["The parameters are for atoms at rest. They are calculated without the U, on the structure and in the magnetic order that r²SCAN+U gave. The coupling is eQVzz, for a tabulated quadrupole moment Q of −543 mb (Stone, IAEA, INDC(NDS)-0833, 2021).", "At Sb the calculation gives a contact hyperfine field of size 2.3 T.", "By Löwdin's projections, Sb's valence shell holds 0.99 s and 1.74 p electrons, of which the p orbital along the axis of Vzz holds 0.58 electrons, and the two across it 0.58 each on average. These counts move charge from anions to cations, so they compare only between sites with like neighbours, and to about 0.03 electron. So small an imbalance says little about the gradient. In a few test crystals an s electron was worth about −19 mm/s of shift, and a p electron +1."]}, "run_times": {"this_property": ["r²SCAN single point (36 atoms, 24 k-points, spin-polarised): 38 s on 4 vCPUs (AMD EPYC).", "r²SCAN single point, 2 runs (36 atoms, 90 k-points, spin-polarised): 59 to 76 s each on 16 vCPUs.", "r²SCAN single point with electric field gradients (36 atoms, 90 k-points, spin-polarised): 33 s on 16 vCPUs (AMD EPYC).", "Together these used 47 vCPU-minutes."]}}